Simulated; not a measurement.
{"formula": "Sr3Ni2O5", "space_group": "Immm", "property": "phonon spectrum", "method": {"name": "harmonic phonons by finite displacements in r²SCAN+U", "program": "The DFT code for the forces and phonopy 4.13 for the interpolation, with our own scripts for the force constants and sums", "known_error": "In our tests of r²SCAN on insulators without moments, the highest optical frequency at Γ, without any longitudinal shift, was typically 1.3% from the measured one (91 crystals) and the entropy at 298 K 1.2% (62), with nine in ten within about 6 and 4%, but one soft polar mode was 30% too low."}, "notes": ["The force constants are from frozen waves at 5 distinct wavevectors, on a superlattice that is at least 7 Å across.", "The LO–TO splitting is from Born charges and ε∞ found by perturbation theory with r²SCAN+U.", "The optical frequencies at Γ are without the shift of the longitudinal modes.", "On a superlattice under 10 Å across the displacements may be off by 5% or more, since it has few of the long waves on which they rest.", "The sums over the modes are given whether or not the crystal survives to each temperature, and leave out anharmonicity and thermal expansion.", "An instability between the calculated wavevectors could be missed, as could a weak one to a uniform strain.", "The Debye temperature is that of a Debye spectrum with the same mean frequency, and can lie far from the usual one, which rests on the sound waves.", "The dispersion's lines are in the reciprocal axes of the conventional cell, and run from Γ up to the wave that doubles the primitive cell. A point with * is interpolated, which is least sure for the lowest branches, and can make a real mode imaginary. At ζ = 0 the longitudinal modes have their shift for that direction. On a superlattice under 10 Å across, a low mode with * can be off by half or more, as one was in our test of HfVGe.", "Wavevectors q are in the reciprocal axes of the conventional cell.", "The remaining notes are on the crystal's structure and ground state.", "In a compound of low-spin Fe, Co or Ni without moments, the gap in r²SCAN+U can be too wide as well as too narrow."], "structure": {"cell": {"a": 3.545, "b": 3.801, "c": 20.118}, "sites": [["Sr", "2a", 0, 0, 0], ["Sr", "4i", 0, 0, 0.1849], ["Ni", "4i", 0, 0, 0.4043], ["O", "2c", 0.5, 0.5, 0], ["O", "4i", 0, 0, 0.3104], ["O", "4j", 0.5, 0, 0.0951]], "relaxed_in": "r²SCAN+U (U = 2.4 eV on Ni)", "starting_structure": "a calculated one from the Open Quantum Materials Database"}, "values": {"has_imaginary_modes": false, "highest_frequency_cm-1": 686, "optical_frequencies_at_gamma_cm-1": [87, 92, 109, 109, 156, 175, 177, 182, 184, 184, 197, 200, 213, 227, 243, 274, 281, 311, 342, 369, 379, 392, 481, 535, 535, 563, 620], "highest_longitudinal_frequency_at_gamma_cm-1": 670, "frequencies_at_zone_boundary_cm-1": {"q = (0, 0, 1)": [46, 56, 56, 71, 99, 102, 121, 123, 158, 174, 184, 184, 195, 197, 204, 220, 221, 263, 275, 280, 311, 373, 375, 377, 394, 535, 535, 558, 597, 647], "q = (0, 1/2, 1/2)": [88, 107, 119, 124, 132, 156, 169, 183, 185, 201, 202, 208, 215, 218, 224, 238, 258, 291, 293, 300, 301, 348, 432, 465, 467, 517, 525, 528, 674, 686], "q = (1/2, 0, 1/2)": [117, 122, 122, 126, 126, 136, 143, 146, 159, 164, 184, 188, 223, 226, 253, 255, 257, 322, 329, 332, 339, 375, 376, 390, 395, 501, 527, 530, 532, 583], "q = (1/2, 1/2, 0)": [127, 135, 141, 150, 152, 155, 176, 182, 189, 200, 202, 206, 229, 233, 252, 255, 278, 289, 294, 306, 311, 348, 377, 418, 420, 492, 506, 523, 653, 668]}, "dispersion_cm-1": {"(ζ, 0, 0)": {"ζ = 0": [0, 0, 0, 87, 92, 109, 109, 166, 175, 177, 182, 185, 186, 197, 200, 218, 227, 243, 281, 311, 342, 369, 379, 392, 399, 481, 535, 535, 563, 620], "ζ = 1/2*": [119, 122, 123, 124, 126, 135, 144, 146, 155, 170, 184, 185, 224, 226, 253, 254, 257, 323, 329, 332, 339, 373, 378, 390, 395, 501, 527, 530, 532, 583], "ζ = 1": [46, 56, 56, 71, 99, 102, 121, 123, 158, 174, 184, 184, 195, 197, 204, 220, 221, 263, 275, 280, 311, 373, 375, 377, 394, 535, 535, 558, 597, 647]}, "(0, ζ, 0)": {"ζ = 0": [0, 0, 0, 87, 92, 109, 110, 156, 175, 177, 184, 185, 197, 197, 200, 213, 227, 243, 274, 281, 323, 342, 379, 392, 404, 481, 535, 563, 620, 670], "ζ = 1/2*": [88, 107, 119, 124, 132, 157, 166, 183, 187, 201, 202, 207, 216, 219, 224, 238, 258, 291, 293, 300, 301, 348, 433, 460, 470, 516, 525, 528, 674, 686], "ζ = 1": [46, 56, 56, 71, 99, 102, 121, 123, 158, 174, 184, 184, 195, 197, 204, 220, 221, 263, 275, 280, 311, 373, 375, 377, 394, 535, 535, 558, 597, 647]}, "(0, 0, ζ)": {"ζ = 0": [0, 0, 0, 87, 92, 109, 109, 156, 175, 177, 182, 184, 185, 197, 213, 221, 227, 243, 274, 281, 311, 369, 379, 380, 392, 535, 535, 563, 592, 648], "ζ = 1/2*": [26, 32, 56, 73, 90, 99, 120, 154, 157, 175, 183, 184, 196, 196, 208, 215, 225, 255, 275, 281, 311, 370, 377, 378, 393, 535, 535, 560, 595, 647], "ζ = 1": [46, 56, 56, 71, 99, 102, 121, 123, 158, 174, 184, 184, 195, 197, 204, 220, 221, 263, 275, 280, 311, 373, 375, 377, 394, 535, 535, 558, 597, 647]}}, "density_of_states": {"bin_width_cm-1": 40, "percent_of_modes": [0, 1, 7, 15, 14, 13, 10, 8, 5, 4, 5, 1, 5, 6, 1, 2, 3, 0]}, "mean_frequency_cm-1": 286, "mean_frequency_by_element_cm-1": {"Sr": 156, "Ni": 253, "O": 377}, "debye_temperature_of_the_mean_frequency_K": 548, "widest_gap_cm-1": 11, "branch_groups": [{"branches": 25, "range_cm-1": [0, 470], "kinetic_energy_percent": {"O": 42, "Sr": 36, "Ni": 22}}, {"branches": 5, "range_cm-1": [481, 686], "kinetic_energy_percent": {"O": 90}}], "zero_point_energy_meV_per_atom": 53.1, "vibrational_free_energy_meV_per_atom": {"50 K": 53, "100 K": 51, "200 K": 41, "298 K": 21, "600 K": -77, "1000 K": -264}, "vibrational_entropy_J_per_K_mol_atoms": {"50 K": 1.1, "100 K": 5.4, "200 K": 15.0, "298 K": 22.7, "600 K": 38.5, "1000 K": 50.9}, "isochoric_heat_capacity_J_per_K_mol_atoms": {"50 K": 3.1, "100 K": 9.9, "200 K": 17.6, "298 K": 20.9, "600 K": 23.8, "1000 K": 24.5}, "isochoric_specific_heat_at_298_K_J_per_g_K": 0.454, "mean_on_site_force_constant_N_per_m": {"Sr": 139, "Ni": 264, "O": 154}, "rms_displacement_along_one_axis_at_298_K_Å": {"Sr": 0.069, "Ni": 0.061, "O": 0.082}, "rms_displacement_along_one_axis_at_0_K_Å": {"Sr": 0.037, "Ni": 0.037, "O": 0.058}, "rms_displacement_by_axis_at_298_K_Å": {"Sr": {"a": 0.069, "b": 0.07, "c": 0.068}, "Ni": {"a": 0.072, "b": 0.054, "c": 0.056}, "O": {"a": 0.1, "b": 0.07, "c": 0.073}}}, "ground_state": {"method": "r²SCAN+U", "program": "dft", "energy_above_hull_meV_per_atom": 96, "magnetic_order": "none"}, "notes_on_the_results": {"notes": ["The zone's boundary is listed only where a wave doubles the cell. The softest mode there has 55% of its kinetic energy on Sr, 27% on Ni and 18% on O, and moves the atoms mostly along a. O moves furthest."]}, "run_times": {"this_property": ["r²SCAN+U single point (10 atoms, 392 k-points): 25 s on 4 vCPUs (AMD EPYC).", "r²SCAN+U single point, 49 runs: from 13 s (10 atoms, 392 k-points) to 93 s (20 atoms, 196 k-points) on 16 vCPUs, summing to 26 min.", "r²SCAN+U DFPT permittivity and Born charges with their ground state (10 atoms, 160 k-points, 4,608-point k-mesh for the field's response in a reduced basis, 6,552-point k-mesh for the sum of the electric susceptibility): 18 min on 32 vCPUs (AMD EPYC).", "phonopy, phonon spectrum and thermal properties from given force constants (10 atoms): 5 s on 4 vCPUs (AMD EPYC).", "phonopy, phonon density of states from given force constants (10 atoms): 3 s on 4 vCPUs (AMD EPYC).", "phonopy, phonon dispersion from given force constants (10 atoms): 1 s on 4 vCPUs (AMD EPYC).", "Together these used 17 vCPU-hours."]}}